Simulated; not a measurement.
{"formula": "GdErH2Br4", "space_group": "P-6m2", "property": "electric field gradients and quadrupole couplings", "method": {"name": "r²SCAN+rVV10", "program": "our DFT code", "known_error": "In our tests on 74 crystals, none a known magnet or with a U, 83 quadrupole couplings lay typically 10% from the measured ones, but small ones can be far off, and in four salts with nearly degenerate d orbitals Fe's Mössbauer splittings were mostly 1.6 to 3 times too large."}, "notes": ["The gradients are for atoms at rest. Vzz is the tensor's principal value of largest size. A coupling is the size of eQVzz/h, for the isotope's tabulated quadrupole moment Q (Stone, IAEA, INDC(NDS)-0833, 2021). A site's number counts its element's sites in the structure's order.", "Spin–orbit coupling is left out, which can move the gradients at and beside Gd. In our tests it moved some heavy elements' by next to nothing, and Bi's in Bi₂Se₃ by over half.", "The gradient at Gd is less sure than the known error says: in our tests on three metals, Gd's was 0.4 to 1.6 times the measured one.", "The gradients are those of the magnetic state, whose order, uneven filling of the orbitals or slight distortion can give a site a gradient or an asymmetry that the structure's symmetry forbids. Where it makes a site's atoms differ, the largest is given. An NQR line leaves out the hyperfine field of that order, which would split it.", "Our tests had no ²H.", "Any hyperfine field from the 4f moments of Er is left out.", "The remaining notes are on the crystal's structure and ground state.", "Er is calculated as trivalent, with its 4f electrons held in the core, so their moment and levels are left out. Its PAW file is pslibrary's, regenerated with an added f projector that was set by agreement with VASP.", "The gap in r²SCAN+rVV10 is usually too narrow, but the 4f levels that are left out, above all Pr's and Tb's, can really lie inside a wide gap, and make the real one narrower still.", "r²SCAN+rVV10 can choose the wrong magnetic order, or give one to a crystal that really has none."], "values": {"sites": {"Gd": {"Vzz_1e21_V_per_m2": 9.34, "asymmetry": 0.0, "isotope": "155Gd", "quadrupole_coupling_size_MHz": 287, "highest_NQR_line_MHz": 143}, "Er": {"Vzz_1e21_V_per_m2": null}, "H1": {"Vzz_1e21_V_per_m2": -0.52, "asymmetry": 0.0, "isotope": "2H", "quadrupole_coupling_size_MHz": 0.036, "highest_NQR_line_MHz": 0.027}, "H2": {"Vzz_1e21_V_per_m2": -0.48, "asymmetry": 0.0, "isotope": "2H", "quadrupole_coupling_size_MHz": 0.033, "highest_NQR_line_MHz": 0.025}, "Br1": {"Vzz_1e21_V_per_m2": 3.43, "asymmetry": 0.0, "Vzz_axis": "along c", "isotope": "79Br", "quadrupole_coupling_size_MHz": 25.6, "highest_NQR_line_MHz": 12.8}, "Br2": {"Vzz_1e21_V_per_m2": 4.9, "asymmetry": 0.0, "Vzz_axis": "along c", "isotope": "79Br", "quadrupole_coupling_size_MHz": 36.6, "highest_NQR_line_MHz": 18.3}}}, "structure": {"cell": {"a": 3.811, "c": 13.971}, "sites": [["Gd", "1a", 0, 0, 0], ["Er", "1b", 0, 0, 0.5], ["H", "1c", "1/3", "2/3", 0], ["H", "1f", "2/3", "1/3", 0.5], ["Br", "2h", "1/3", "2/3", 0.3655], ["Br", "2i", "2/3", "1/3", 0.1386]], "relaxed_in": "r²SCAN+rVV10", "starting_structure": "a calculated one from the Open Quantum Materials Database"}, "ground_state": {"method": "r²SCAN+rVV10", "program": "our DFT code", "energy_above_hull_meV_per_atom": 3, "magnetic_order_without_the_4f_moments_of_Er": "antiferromagnetic"}, "notes_on_the_results": {"notes": ["In 10²¹ V/m², Vzz comes out as +9.41 (asymmetry 0.00) at Er. That isn't given as a value, since the 4f electrons are frozen as a round shell, which leaves out their own gradient.", "By Löwdin's projections, Br1's p orbital along the axis of Vzz holds 1.76 electrons, and the two across it 1.78 each on average; Br2's p orbital along the axis of Vzz holds 1.75 electrons, and the two across it 1.78 each on average. These counts move charge from anions to cations, so they compare only between sites with like neighbours, and to about 0.03 electron. In our tests an imbalance of under 0.2 electron followed the gradient poorly."]}, "run_times": {"this_property": ["Our DFT code, r²SCAN+rVV10 single point with electric field gradients (32 atoms, 144 k-points, spin-polarised): 2.4 min on 16 vCPUs (Intel Xeon).", "Our DFT code, r²SCAN+rVV10 single point (32 atoms, 144 k-points, spin-polarised): 3.1 min on 16 vCPUs (Intel Xeon).", "Together these used 88 vCPU-minutes."]}}